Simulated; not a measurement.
{"formula": "ZnCN2", "space_group": "I-42d", "property": "point defect", "of": {"defect": "interstitial Zn"}, "method": {"name": "HSE06 supercell at one k-point, with the atoms relaxed from where r²SCAN left them after a search in PBEsol, and corrected for its size, with r²SCAN's changes of energy in a larger supercell of 160 atoms", "program": "VASP 6.6.1, with our DFT code for the band gap and the permittivities, and pydefect 0.10.1 for the correction", "known_error": "This sort of defect wasn't checked systematically, but donors' levels deeper than 0.1 eV were 0.3 eV from measured ones on average, and anion vacancies' 0.5 eV; those tests had no larger supercell and no relaxation in the hybrid."}, "notes": ["Charges from +2 to 0 were calculated, in a supercell of 64 atoms whose images lie 10.3 Å apart. There, at one mean-value k-point, away from Γ, VASP relaxed 15 defect structures with PBEsol, and then, with r²SCAN, the best at each charge that the defect held. A relaxation stops, often at its first step in the second functional, once it is predicted to gain under 4 meV more in the first or 8 meV in the second, and that gain is counted. One that runs out of steps may have up to 50 meV left. The size correction (after Kumagai and Oba) uses a static permittivity of 5.7 to 8.7 by axis.", "Only its likeliest places were calculated, so a lower one may have been missed. Only the nearest neighbours are listed, so longer bonds may be left out.", "The remaining notes are on the crystal's structure and ground state.", "The gap in r²SCAN is typically 20 to 30% too narrow, by our tests."], "caution": "Some of these results are doubtful; see the notes after them.", "structure": {"cell": {"a": 8.786, "c": 5.411}, "sites": [["Zn", "8d", 0.0464, 0.25, 0.125], ["C", "8d", 0.5685, 0.25, 0.125], ["N", "16e", 0.0723, 0.6912, 0.4202]], "relaxed_in": "r²SCAN", "starting_structure": "a measured one from the Crystallography Open Database"}, "values": {"host_band_gap_eV": 4.92, "stable_charges": [2, 0], "further_charges_may_be_stable": true, "transition_levels": [{"charges": "+2/0", "above_valence_band_eV": 2.81, "below_conduction_band_eV": 2.11}]}, "ground_state": {"method": "r²SCAN", "program": "our DFT code", "energy_above_hull_meV_per_atom": 0, "magnetic_order": "none"}, "notes_on_the_results": {"notes": ["VASP then relaxed the perfect cell and three of the defect's structures in HSE06, on the same lattice. The perfect cell's atoms moved by up to 0.01 Å, which gained 0.06 eV, and the defect's structures were given the same moves beforehand. The valence-band top is the perfect cell's highest level, moved by r²SCAN's step from its k-point to the true top. The gap of 4.92 eV is HSE06's by our DFT code on r²SCAN's structure, plus the 0.02 eV by which relaxing widened it at the cell's k-point.", "With r²SCAN, VASP also relaxed the states that are stable or nearly so in a larger supercell, of 160 atoms whose images lie 13.6 Å apart, and corrected them likewise. That changed their energies by +0.41 eV at +2, +0.01 eV at +1 and +0.02 eV at 0. HSE06 wasn't run in that cell, and its energies at those charges are given the same changes. A still larger cell might move a level by up to as much again, either way.", "As the Fermi level rises through the gap, the defect's charge goes from +2 to 0. (+2/0) lies 2.81 eV above the valence-band top and 2.11 eV below the conduction-band bottom. It takes more than one electron at once (negative U), and there the charge +1 lies 0.89 eV higher. No negative state was found to be stable in the gap.", "Counting from the valence-band top, the study from r²SCAN's energies, in HSE06's gap of 4.90 eV on r²SCAN's structure, has (+2/0) at 2.70 eV.", "At a charge of +2, it has 4 N at 2.00 Å, and 4 Zn atoms have moved 1.0 Å away from it. At a charge of 0, it has 4 C at 2.68 Å, 8 N at 2.82 to 3.00 Å and 4 Zn at 2.96 Å.", "The defect's own relaxation in HSE06 gained 0.03 eV at +2, 0.01 eV at +1 and 0.01 eV at 0.", "No run was made at a negative charge, since the search stops where PBEsol shows no level of the defect's own for more electrons, so such a state isn't ruled out.", "HSE06 often makes so wide a gap too narrow, by a few tenths of an eV or, in the widest, by over 2 eV, so levels may lie further from one edge or both than is given, and one just inside the true gap may be missed.", "The remaining notes are on the crystal's structure and ground state.", "Learned potentials relaxed some other structures of this formula and put them higher, and DFT didn't calculate them, so one may still be lower."]}, "run_times": {"this_property": ["Our DFT code, r²SCAN single point (16 atoms, 45 k-points): 4 s on 4 vCPUs (AMD EPYC).", "Our DFT code, HSE06 single point with band energies (16 atoms, 45 k-points, bands at 4 k-points): 52 s on 16 vCPUs (AMD EPYC).", "Our DFT code, r²SCAN single point with band energies (16 atoms, 6×6×6 k-mesh, bands at 4 k-points): 13 s on 4 vCPUs (AMD EPYC).", "Our DFT code, r²SCAN DFPT Γ-point phonons, permittivity and Born charges with their ground state (16 atoms, 45 k-points, further k-points of its own for the field's response): 22 s on 16 vCPUs (AMD EPYC).", "pydefect, finite-size charge corrections, 15 runs: 2 to 3 s each on 4 vCPUs, summing to 36 s.", "Its runs, timed or not, include those on the perfect crystal, and the semilocal search for the defect's structures."]}}